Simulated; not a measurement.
{"formula": "Ag2MgSiTe4", "space_group": "I-42m", "property": "point defect", "of": {"defect": "Al on Mg's site"}, "method": {"name": "r²SCAN+rVV10 supercell at one k-point, searched from several starting structures in PBEsol, corrected for its size, and set against HSE06's band edges", "program": "VASP 6.6.1, with our DFT code for the band edges and the permittivity, and pydefect 0.10.1 for the correction"}, "notes": ["Charges from +1 to −3 were calculated, in a supercell of 48 atoms whose images lie 11.7 Å apart. There, at one mean-value k-point, away from Γ, VASP relaxed 20 defect structures with PBEsol, and then, with r²SCAN+rVV10, the best at each charge that the defect held. A relaxation stops, often at its first step in the second functional, once it is predicted to gain under 4 meV more in the first or 8 meV in the second, and that gain is counted. One that runs out of steps may have up to 50 meV left. The size correction (after Kumagai and Oba) uses a static permittivity of 9.8 to 9.9 by axis.", "The remaining notes are on the crystal's structure and ground state.", "r²SCAN+rVV10 puts Cu's and Ag's filled d levels too high, so such a compound's gap is typically 0.6 to 1.1 eV too narrow, and can close.", "With spin–orbit coupling a gap in r²SCAN+rVV10 is usually too narrow, so it needn't be nearer the real one than the gap without."], "caution": "Some of these results are doubtful; see the notes after them.", "values": {"host_band_gap_eV": 1.42, "stable_charges": [1, 0], "transition_levels": [{"charges": "+1/0", "above_valence_band_eV": 1.21, "below_conduction_band_eV": 0.21, "kind": "probably a shallow donor"}], "formation_energy_with_fermi_level_at_valence_band_top_eV": {"+1": 0.1, "0": 1.32, "-3": 6.25}, "formation_energy_with_fermi_level_in_mid_gap_eV": 0.82, "growth_for_these_energies": {"favours_the_defect": "most", "chemical_potentials_from_elements_at_0_K_eV": {"Al": -1.34, "Mg": -1.97}, "in_equilibrium_with": ["the phases into which the crystal would decompose, in its place", "solid MgTe from the Materials Project", "solid MgTe₂ from the Materials Project", "solid Si₂Te₃ from our own calculations", "solid Ag₈SiTe₆ from Alexandria", "solid AgAlSiTe₄ from our own calculations"]}, "unpaired_electrons": {"+1": 0, "0": 1}}, "structure": {"cell": {"a": 6.27, "c": 12.535}, "sites": [["Ag", "4d", 0, 0.5, 0.25], ["Mg", "2a", 0, 0, 0], ["Si", "2b", 0, 0, 0.5], ["Te", "8i", 0.2297, 0.2297, 0.3799]], "relaxed_in": "r²SCAN+rVV10", "starting_structure": "a calculated one, made by putting other elements into a structure from the Materials Project or the Crystallography Open Database and relaxing it with the learned potential PET-OMat"}, "ground_state": {"method": "r²SCAN+rVV10", "program": "our DFT code", "energy_above_hull_meV_per_atom": 30, "magnetic_order": "none"}, "notes_on_the_results": {"notes": ["Aligned by the mean electrostatic potential, HSE06's valence-band top lies 0.31 eV below r²SCAN+rVV10's, and its conduction-band bottom 0.14 eV above r²SCAN+rVV10's, whose gap is 0.97 eV with the supercell's settings. These values leave out spin–orbit coupling, which narrows the ground state's gap by 0.18 eV. Unless it is said below, a deep level stays put while those edges move, so its depth changes by that edge's shift.", "At a charge of 0 the electron has a wide orbital made of the band's own states, so that electron's energy is counted from the conduction-band bottom, and moves with it from r²SCAN to HSE06.", "At a charge of +1, it has 4 Te at 2.70 Å, where Mg had 4 Te at 2.83 Å. At a charge of 0, with one unpaired electron and 58% of the atoms' spin on two Si, one Al and three Te, it has 4 Te at 2.64 to 2.70 Å, where Mg had 4 Te at 2.83 Å.", "At a charge of −3 it or the atoms near it can rearrange, but the best such structure that was found misses being stable by 0.66 eV where it comes nearest: it has 4 Te at 2.55 to 2.65 Å, where Mg had 4 Te at 2.83 Å, and lies 0.3 Å off the site.", "These energies put the crystal 30 meV per atom above its competing phases of other formulas, which is within the functional's error, so it is taken as level with them, which narrows the chemical potentials' range or fixes them.", "The following capture's numbers are only for information, and aren't settled, since a carrier has a wide orbital, which so small a cell confines. At a charge of 0 the defect can capture a hole from the valence-band top, which frees 1.21 eV. The atoms then move, by 2.2 amu^½ Å in mass-weighted distance, and give 0.15 eV to phonons, so the emission peaks at 1.06 eV. Of that relaxation, 0.04 eV is the correction for the cell's size, mostly for the ions' polarisation beyond it. The motion and its forces are only those within the cell. By the forces that set off that motion, the phonons' mean energy is 23 meV, and so the Huang–Rhys factor is 6.5. That makes the band 0.14 eV wide at half its height in the cold, and 0.21 eV at 300 K. The two states' parabolas cross 1.9 eV up, which is the classical barrier to capture without light. Any error in HSE06's gap passes into these energies.", "At a charge of −1 the extra electrons spread widely from each of the search's usual starting structures that settled in PBEsol, whose conduction band lies too low. So four distorted starting structures were relaxed again at a k-point where that band lies 0.31 eV higher. The lowest structure that kept those electrons localised wasn't the best at that charge back at the usual k-point. A DX centre isn't ruled out.", "These further numbers aren't settled. At a charge of 0 the search for a trapped electron found one that is bound by 0.39 eV, but only 12% of it lies on its leading atom. The distortion that traps the electron costs 0.22 eV, so that its light would peak at 0.82 eV.", "With the Fermi level at the valence-band top, the formation energy is 2.84 eV at a charge of −1 and 4.63 eV at −2. By these runs those charges are never stable, and in a larger cell the defect may not keep them.", "The level (+1/0) is probably shallow, since nearly all of its depth is the correction for the cell's size. Only the nearest neighbours are listed, so longer bonds may be left out."], "on_the_method": {"known_error": "Twenty donors' levels were 0.15 eV from measured ones on average, but the seven deeper than 0.1 eV were 0.4 off and the worst 1.4; formation energies were 0.5 eV off for Schottky and Frenkel pairs, nearly all in halides, and a like calculation of neutral oxygen vacancies was 0.8 eV off."}}, "run_times": {"this_property": ["Our DFT code, r²SCAN single point, 2 runs (8 atoms): 10 s (36 k-points) and 12 s (147 k-points) on 4 vCPUs (AMD EPYC).", "Our DFT code, r²SCAN single point with band energies, 2 runs (8 atoms, 36 k-points): 12 s (bands at 17 k-points) and 16 s (bands at 39 k-points) on 4 vCPUs (AMD EPYC).", "Our DFT code, HSE06 single point with band energies (8 atoms, 75 k-points, bands at 3 k-points): 78 s on 16 vCPUs (AMD EPYC).", "Our DFT code, r²SCAN single point with band energies (8 atoms, 75 k-points, bands at 4 k-points): 12 s on 4 vCPUs (Intel Xeon Platinum 8488C).", "Our DFT code, r²SCAN DFPT Γ-point phonons, permittivity and Born charges with their ground state (8 atoms, 5×5×5 k-mesh, 7×7×7 k-mesh for the density and further k-points of its own for the field's response): 4.6 min on 4 vCPUs (Intel Xeon 6975P-C).", "pydefect, finite-size charge corrections, 28 runs: 2 to 3 s each on 4 vCPUs (AMD EPYC), summing to 66 s.", "Its runs, timed or not, include those on the perfect crystal, and any on an element, but not those behind its hull of competing phases."]}}